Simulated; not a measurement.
{"step": "SiH3I* → SiH3* + I*", "face": "Mo(321)", "about": "Part of a network of reactions for the thermal atomic layer deposition of Mo on itself. The slab was cut from the crystal at rev-vdW-DF2's lattice (a = 3.149 Å), and is 8.2 Å thick, with its lowest 45% of atoms held. It has narrow (110) terraces, between close-packed steps. In rev-vdW-DF2's tests of this slab with Cl, CO and an adatom, a finer k-mesh than the energies' moved an energy of adsorption by up to 0.02 eV (0.9%), a wider cell (where the site was the same) by 0.010 eV (0.5%), and more held layers by 0.007 eV (0.4%), where the percentages are of those energies' mean size.", "method": "Plane-wave PAW DFT in our DFT code. rev-vdW-DF2 made the structures and vibrations, from starts that learned potentials proposed, and r²SCAN+rVV10, optB88-vdW and RPBE are single points on those structures. optB88-vdW is close kin to rev-vdW-DF2, so their agreement shows little, and RPBE has no dispersion, so it binds large fragments too weakly. A star marks what is adsorbed. Each fragment is alone in its cell on a clean face, where a film that grows is crowded and rough. Energies are electronic, with no zero-point energy unless they say so. The slab is Mo66, with its lowest 30 atoms held, in a cell of 1.11 nm² by 27.5 Å, with a dipole correction. Its k-mesh is 2×2 shifted for structures and 3×3 for energies, which are extrapolated from a Gaussian smearing of 0.2 eV. Each energy had a search for lower electronic states. rev-vdW-DF2's also tested for a magnet, and the other methods have spin only where it found one. Wavenumbers are with the slab held still, so by the reduced mass the stretch of a bond to one of its atoms is too low, by up to about half where that atom is much the lighter. Reactants and products are each at their lowest found, and apart, from runs that aren't among those timed here. For a metal complex that any cycle doses, a whole silane, H2, O2, O3 and N2O, that is only among the forms in which it lands from the gas. Free molecules and solids were relaxed in rev-vdW-DF2 too, in cells and meshes of their own, and each method has one cutoff for them and the slab. Atoms count as bonded within 1.22 times the sum of their covalent radii plus 0.1 Å, and hollows of different stacking aren't told apart.", "search": "The learned potential PET-MAD began 18 scans and 40 guesses with the bonds half made, and refined the lowest, which it also tried at 24 other places. Another learned potential climbed from 32 copies of the lowest tops. DFT tried 1 of the lowest paths, and a lower one may exist. Moves between sites and conformers are taken to be faster than the step. One calculator jumped between all these structures, which is the likely cause of any warning on its trajectory's energy.", "known_errors": ["Against 15 barriers of small molecules on Ru, Rh, Ir and NiAl, derived from measurements (three are those of functionals that match molecular beams, one of them RPBE), the mean absolute error was 0.41 eV (46% of the mean size) in rev-vdW-DF2, 0.50 (55%) in r²SCAN+rVV10, 0.35 (39%) in optB88-vdW and 0.16 (18%) in RPBE. On average rev-vdW-DF2 put the 7 from the gas 0.56 eV (77%) too low, the 5 splittings on the surface 0.29 eV (31%) too low and the 3 recombinations 0.28 eV (22%) too high. In rev-vdW-DF2, 29 differences between them of over 0.2 eV (0.87 on average) were 58% off, and 86% had the right sign. So rev-vdW-DF2 missed our pass mark (0.2 eV and 25%, with differences under 50% off and 85% right in sign). RPBE met it. Trends between faces are barely tested. No measured case had a halogen, a precursor or a large ligand, or was on Mo or a silicide.", "A random 162 steps were searched again on PET-MAD alone, about three times as hard and from another seed. In rev-vdW-DF2 its top was over 0.1 eV lower (about 14% of a typical barrier) in 24, and that much higher in 11. Only 10 of the lower ones were converged saddles that lead to the products, and those were at most 0.5 eV lower.", "As a test of the program alone, VASP made r²SCAN+rVV10 single points on the same structures for 1099 steps of smaller fragments without spin. Its barriers differed from our DFT code's by a mean 0.004 eV (0.6% of their mean size), and by at most 0.03."], "outcome": "On the lowest proposed path DFT found no saddle, and its start relaxed straight to the products. The top is no stationary point: DFT relaxed it with its reacting coordinates held where PET-MAD's path was highest, and with springs on any other bond within the adsorbate that was about to part.", "in_rev-vdW-DF2": {"apart": {"I*": "I to 3 Mo", "SiH3*": "Si to 6 Mo; H to 1 Mo (×2)"}, "along_the_path": {"top": {"eV_against_the_top_on_the_structures_mesh": 0.0, "parting_Si1–I5_Å": 2.51, "bonded": "Si to 1 Mo; H to 1 Mo; I to 2 Mo"}, "after": {"eV_against_the_top_on_the_structures_mesh": -2.08, "parting_Si1–I5_Å": 4.7, "bonded": "Si to 3 Mo; H to 1 Mo (×2); I to 2 Mo"}}, "at_the_top": {"bonds_to_the_slab_Å": {"Si1–Mo(s)": [2.47], "H4–Mo(s)": [1.79], "I5–Mo(s)": [2.93, 2.94]}, "own_bonds_Å": {"Si1–H2": 1.51, "Si1–H3": 1.52, "Si1–H4": 1.79, "Si1–I5": 2.51}, "bader_charge_e": -0.56, "bader_charges_e": {"Si1": 1.64, "H2": -0.64, "H3": -0.65, "H4": -0.42, "I5": -0.48}, "work_function_eV": {"clean": 4.45, "with_it": 4.34}, "d_band_centre_of_the_bonded_atoms_when_clean_eV": -0.17, "largest_move_of_a_slab_atom_Å": 0.12, "wavenumbers_cm-1": "64i 30 43 89 249 272 316 469 563 687 814 967 1603 1966 2029", "structure_Å": "Si1 0.00 0.00 1.62; H2 -1.16 0.16 2.58; H3 0.74 -1.16 2.26; H4 -0.88 1.27 0.72; I5 1.58 1.74 2.51; Mo(s) 0.07 0.79 -0.72; Mo(s) 1.12 3.27 0.05; Mo(s) 3.09 1.28 0.04"}}, "notes": ["SiH3I* has no energy, as it relaxed to SiH2* + H* + I*."], "doubts": ["Some of these results are doubtful; see the notes after them."], "notes_on_the_results": {"doubts": ["On PET-MAD the molecule broke as it landed in 34 of 40 tries, so it probably also has a faster way to split than this one."]}, "run_times": ["a search for a fragment's poses with the learned potential PET-MAD (71 atoms): 164 s on 16 vCPUs (AMD EPYC).", "a search for a step's saddles with the learned potential PET-MAD (71 atoms): 817 s on 16 vCPUs (AMD EPYC).", "rev-vdW-DF2 search for a saddle and its ends in our DFT code, with the learned potential PET-MAD choosing the steps (71 atoms): 920 s on 16 vCPUs (AMD EPYC).", "rev-vdW-DF2 relaxation of a slab in our DFT code (66 atoms): 29 s on 16 vCPUs (AMD EPYC).", "rev-vdW-DF2 single point on a slab in our DFT code, with a search for lower electronic states, 3 runs (66 to 71 atoms): 27 to 386 s each on 16 vCPUs (AMD EPYC).", "r²SCAN+rVV10 single point on a slab in our DFT code, with a search for lower electronic states, 2 runs (66 to 71 atoms): 185 to 219 s each on 16 vCPUs (AMD EPYC).", "optB88-vdW single point on a slab in our DFT code, with a search for lower electronic states, 2 runs (66 to 71 atoms): 40 to 56 s each on 16 vCPUs (AMD EPYC).", "RPBE single point on a slab in our DFT code, with a search for lower electronic states, 2 runs (66 to 71 atoms): 35 to 69 s each on 16 vCPUs (AMD EPYC, Intel Xeon).", "searches for saddles and their ends with a learned potential, and not DFT (71 atoms): 32 s on one shared H100.", "rev-vdW-DF2 relaxation of a held top in our DFT code, with the learned potential PET-MAD choosing the steps (71 atoms): 390 s on 16 vCPUs (AMD EPYC).", "rev-vdW-DF2 force constants of an adsorbate by finite differences in our DFT code (71 atoms): 650 s on 16 vCPUs (Intel Xeon)."]}